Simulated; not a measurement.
{"series": "Permittivity and gap: perovskite SrTiO₃ with n times 1 N for O and 1 F for O, in the lowest arrangement found, stress-free", "what_changes": "the share", "about": "These values are gathered from the members' own records, and the series may have further members that aren't given here. A pair of members is compared in the methods that have both. The methods disagree on it if two put it in opposite orders, each by more than any stated margin, and it's otherwise too close to tell if one is within that margin. Signs are counted likewise. A percentage is null where the mean size is within the margin. Agreement between methods doesn't show that they're right.", "quantities": [{"quantity": "1000 over the mean static permittivity", "methods_and_checks": [{"for": ["n = 0"], "about": "DFT in VASP at 0 K, in small ordered cells, from structures that the learned potential PET-MAD proposed. Each functional has its own relaxations. A ferroelectric cell's permittivity is that of one frozen domain. So a dopant or strain that makes it more polar can lower it here, and yet raise it at room temperature, by bringing the Curie point nearer. No such permittivity has a check against measurements. Of the checks against measurements that bear on such cells, r²SCAN+rVV10 passed 2 and missed 2, as the members' records say. Undoped SrTiO₃ is slightly ferroelectric here in r²SCAN+rVV10 and PBEsol, but not in the LDA, so a change that undoes this can raise its permittivity. The real crystal isn't polar even when cold, because of its ions' quantum motion, which is left out here."}, {"for": ["n = 1 in 8 formula units, Sr₈Ti₈O₂₂NF", "n = 1 in 4 formula units, Sr₄Ti₄O₁₀NF"], "about": "DFT in VASP at 0 K, in small ordered cells, from structures that the learned potential PET-MAD proposed. Each functional has its own relaxations. A ferroelectric cell's permittivity is that of one frozen domain. So a dopant or strain that makes it more polar can lower it here, and yet raise it at room temperature, by bringing the Curie point nearer. No such permittivity has a check against measurements. Of the checks against measurements that bear on such cells, r²SCAN+rVV10 passed 2 and missed 3, as the members' records say. It missed the check of changes with doping and alloying. A doped cell is one arrangement in one shape of cell, either of which can decide the sign of a change. Undoped SrTiO₃ is slightly ferroelectric here in r²SCAN+rVV10 and PBEsol, but not in the LDA, so a change that undoes this can raise its permittivity. The real crystal isn't polar even when cold, because of its ions' quantum motion, which is left out here."}], "members": [{"member": "n = 0", "note": "By formal charges, its ions' shifts give a polarisation in µC/cm² of 8.6 in r²SCAN+rVV10, 13.5 in PBEsol and 0 in the LDA. Its own record lists a doubt.", "r²SCAN+rVV10": 1.5, "PBEsol": 3.1, "LDA": 1.5}, {"member": "n = 1 in 8 formula units, Sr₈Ti₈O₂₂NF", "note": "By formal charges, its ions' shifts give a polarisation in µC/cm² of 9.3 in r²SCAN+rVV10, 11.2 in PBEsol and 4.9 in the LDA. In r²SCAN+rVV10 a direction is too flat to resolve, so the value may be as low as 0. Its own record lists a doubt.", "r²SCAN+rVV10": 3.7, "PBEsol": 3.3, "LDA": 3.9}, {"member": "n = 1 in 4 formula units, Sr₄Ti₄O₁₀NF", "note": "By formal charges, its ions' shifts give a polarisation in µC/cm² of 7.8 in r²SCAN+rVV10, 9.3 in PBEsol and 5.4 in the LDA. Its own record lists a doubt.", "r²SCAN+rVV10": 10.5, "PBEsol": 9.8, "LDA": 10.0}], "agreement": {"margin": 0.3, "all methods": {"on_each_member's_sign": {"agree": 3, "disagree": 0}, "on_each_pair's_order": {"agree": 2, "disagree": 0, "too_close_to_tell": 1}}, "PBEsol against r²SCAN+rVV10": {"on_each_member's_sign": {"agree": 3, "disagree": 0}, "on_each_pair's_order": {"agree": 2, "disagree": 0, "too_close_to_tell": 1}, "mean_difference": 0.167, "mean_absolute_difference_as_percent_of_the_mean_size": 17.2, "mean_absolute_difference_in_changes_between_members_as_percent_of_their_mean_size": 25.6}, "LDA against r²SCAN+rVV10": {"on_each_member's_sign": {"agree": 3, "disagree": 0}, "on_each_pair's_order": {"agree": 3, "disagree": 0}, "mean_difference": -0.1, "mean_absolute_difference_as_percent_of_the_mean_size": 4.5, "mean_absolute_difference_in_changes_between_members_as_percent_of_their_mean_size": 7.8}}}, {"quantity": "the permittivity between fields of ±1 MV/cm along the most polarisable axis", "methods_and_checks": [{"for": ["n = 0"], "about": "DFT in VASP at 0 K, in small ordered cells, from structures that the learned potential PET-MAD proposed. Each functional has its own relaxations. Of the checks against measurements that bear on such cells, r²SCAN+rVV10 passed none and missed 1, as the members' records say."}, {"for": ["n = 1 in 8 formula units, Sr₈Ti₈O₂₂NF", "n = 1 in 4 formula units, Sr₄Ti₄O₁₀NF"], "about": "DFT in VASP at 0 K, in small ordered cells, from structures that the learned potential PET-MAD proposed. Each functional has its own relaxations. Of the checks against measurements that bear on such cells, r²SCAN+rVV10 passed none and missed 1, as the members' records say. A doped cell is one arrangement in one shape of cell, either of which can decide the sign of a change."}], "members": [{"member": "n = 0", "note": "The field switches it in r²SCAN+rVV10 and PBEsol. Its own record lists a doubt.", "r²SCAN+rVV10": 239.0, "PBEsol": 267.0, "LDA": 195.0}, {"member": "n = 1 in 8 formula units, Sr₈Ti₈O₂₂NF", "note": "The field switches it in r²SCAN+rVV10. Its own record lists a doubt.", "r²SCAN+rVV10": 174.0, "PBEsol": 196.0, "LDA": 160.0}, {"member": "n = 1 in 4 formula units, Sr₄Ti₄O₁₀NF", "note": "Its own record lists a doubt.", "r²SCAN+rVV10": 105.0, "PBEsol": 120.0, "LDA": 88.0}], "agreement": {"margin": 5.8, "all methods": {"on_each_member's_sign": {"agree": 3, "disagree": 0}, "on_each_pair's_order": {"agree": 3, "disagree": 0}}, "PBEsol against r²SCAN+rVV10": {"on_each_member's_sign": {"agree": 3, "disagree": 0}, "on_each_pair's_order": {"agree": 3, "disagree": 0}, "mean_difference": 21.7, "mean_absolute_difference_as_percent_of_the_mean_size": 12.5, "mean_absolute_difference_in_changes_between_members_as_percent_of_their_mean_size": 9.7}, "LDA against r²SCAN+rVV10": {"on_each_member's_sign": {"agree": 3, "disagree": 0}, "on_each_pair's_order": {"agree": 3, "disagree": 0}, "mean_difference": -25.0, "mean_absolute_difference_as_percent_of_the_mean_size": 14.5, "mean_absolute_difference_in_changes_between_members_as_percent_of_their_mean_size": 22.4}}}, {"quantity": "the gap, in eV", "methods_and_checks": [{"for": ["n = 0"], "about": "DFT in VASP at 0 K, in small ordered cells, from structures that the learned potential PET-MAD proposed. Each functional has its own relaxations, but for the hybrids and any G₀W₀, which are on the r²SCAN+rVV10 structures. Of the checks against measurements that bear on such cells, HSE06 passed 1 and missed none, as the members' records say."}, {"for": ["n = 1 in 8 formula units, Sr₈Ti₈O₂₂NF", "n = 1 in 4 formula units, Sr₄Ti₄O₁₀NF"], "about": "DFT in VASP at 0 K, in small ordered cells, from structures that the learned potential PET-MAD proposed. Each functional has its own relaxations, but for the hybrids and any G₀W₀, which are on the r²SCAN+rVV10 structures. Of the checks against measurements that bear on such cells, HSE06 passed 1 and missed none, as the members' records say. A doped cell is one arrangement in one shape of cell, either of which can decide the sign of a change."}], "members": [{"member": "n = 0", "note": "Its own record lists a doubt.", "r²SCAN+rVV10": 2.38, "PBEsol": 2.12, "LDA": 1.98, "HSE06": 3.49, "dielectric-dependent hybrid": 3.42}, {"member": "n = 1 in 8 formula units, Sr₈Ti₈O₂₂NF", "note": "Its own record lists a doubt.", "r²SCAN+rVV10": 2.2, "PBEsol": 1.87, "LDA": 1.78, "HSE06": 3.23, "dielectric-dependent hybrid": 3.23}, {"member": "n = 1 in 4 formula units, Sr₄Ti₄O₁₀NF", "note": "Its own record lists a doubt.", "r²SCAN+rVV10": 1.96, "PBEsol": 1.69, "LDA": 1.51, "HSE06": 2.91, "dielectric-dependent hybrid": 2.97}], "agreement": {"margin": 0.02, "all methods": {"on_each_member's_sign": {"agree": 3, "disagree": 0}, "on_each_pair's_order": {"agree": 3, "disagree": 0}}, "PBEsol against r²SCAN+rVV10": {"on_each_member's_sign": {"agree": 3, "disagree": 0}, "on_each_pair's_order": {"agree": 3, "disagree": 0}, "mean_difference": -0.287, "mean_absolute_difference_as_percent_of_the_mean_size": 13.1, "mean_absolute_difference_in_changes_between_members_as_percent_of_their_mean_size": 16.7}, "LDA against r²SCAN+rVV10": {"on_each_member's_sign": {"agree": 3, "disagree": 0}, "on_each_pair's_order": {"agree": 3, "disagree": 0}, "mean_difference": -0.423, "mean_absolute_difference_as_percent_of_the_mean_size": 19.4, "mean_absolute_difference_in_changes_between_members_as_percent_of_their_mean_size": 11.9}, "HSE06 against r²SCAN+rVV10": {"on_each_member's_sign": {"agree": 3, "disagree": 0}, "on_each_pair's_order": {"agree": 3, "disagree": 0}, "mean_difference": 1.03, "mean_absolute_difference_as_percent_of_the_mean_size": 47.2, "mean_absolute_difference_in_changes_between_members_as_percent_of_their_mean_size": 38.1}, "dielectric-dependent hybrid against r²SCAN+rVV10": {"on_each_member's_sign": {"agree": 3, "disagree": 0}, "on_each_pair's_order": {"agree": 3, "disagree": 0}, "mean_difference": 1.03, "mean_absolute_difference_as_percent_of_the_mean_size": 47.1, "mean_absolute_difference_in_changes_between_members_as_percent_of_their_mean_size": 7.1}}}]}